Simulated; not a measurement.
{"formula": "SrZnGe", "space_group": "P6_3/mmc", "property": "plasma frequency and Fermi velocity", "method": {"name": "r²SCAN", "program": "The DFT code and BoltzTraP2 26.3.1", "known_error": "In our tests on 28 metals, its plasma frequencies missed the measured ones by 13% in the median and were mostly too high, most of all in the magnets Fe and FeSn, at 1.7 and 2.6 times the measured."}, "notes": ["BoltzTraP2 interpolated the bands from 2648 irreducible k-points. The sums over the Fermi surface are at 300 K, without spin–orbit coupling. The plasma frequency is Drude's, unscreened. All electrons are taken to have one mean free path λ, which isn't calculated. Correlations that make electrons heavier are left out."], "caution": "The crystal's structure or ground state is in some doubt; see the notes after the results.", "values": {"plasma_frequency_eV": 2.19, "rms_fermi_velocity_1e5_m_per_s": 4.51, "resistivity_times_mean_free_path_1e-16_ohm_m2": 50.8, "lowest_plasma_frequency_eV": 1.5, "highest_plasma_frequency_eV": 2.46, "resistivity_times_mean_free_path_along_best_axis_1e-16_ohm_m2": 42.9, "resistivity_times_mean_free_path_along_worst_axis_1e-16_ohm_m2": 81.0}, "structure": {"cell": {"a": 4.309, "c": 18.337}, "sites": [["Sr", "2a", 0, 0, 0], ["Sr", "2b", 0, 0, 0.25], ["Zn", "4f", "1/3", "2/3", 0.1252], ["Ge", "4f", "1/3", "2/3", 0.6235]], "relaxed_in": "r²SCAN", "starting_structure": "a calculated one from the Alexandria database"}, "ground_state": {"method": "r²SCAN", "program": "dft", "energy_above_hull_meV_per_atom": 15, "magnetic_order": "none"}, "notes_on_the_results": {"notes": ["The plasma frequency is 2.46 eV in the ab plane and 1.50 along c, with a root mean square of 2.19. On their own k-mesh, these sums have 0.22 states per eV and atom at the Fermi level.", "The resistivity times λ is 42.9 × 10⁻¹⁶ Ω m² in the ab plane and 81.0 along c, with a harmonic mean of 50.8.", "The remaining notes are on the crystal's structure and ground state.", "The crystal lies 15 meV per atom above another structure of this formula, one built by analogy with a form of SrZnSi, in space group P6_3/mmc too but with its atoms arranged differently."]}, "run_times": {"this_property": ["r²SCAN single point with band energies (12 atoms, 243 k-points, bands at 32 k-points): 23 s on 4 vCPUs (AMD EPYC).", "r²SCAN single point with band energies, 11 runs (12 atoms, 243 k-points): from 13 s (bands at 81 k-points) to 48 s (bands at 1,324 k-points) on 16 vCPUs (AMD EPYC), summing to 4.4 min.", "BoltzTraP2, band interpolation and Boltzmann transport, 6 runs (12 atoms, 10 bands): from 4 s (32 irreducible k-points) to 58 s (2,648 irreducible k-points) on 4 vCPUs (Intel Xeon), summing to 88 s.", "Together these used 78 vCPU-minutes."]}}